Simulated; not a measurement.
{"formula": "CaGa2As2", "space_group": "R-3m", "property": "effective masses", "method": {"name": "r²SCAN without spin–orbit coupling or phonons, as the bare bands' conductivity masses, averaged over each edge's carriers at 300 K", "program": "The DFT code and BoltzTraP2 26.3.1"}, "notes": ["A carrier's mass is the harmonic mean over directions.", "The distance to the next band is the least at one k-point, among the states within 0.1 eV of the edge.", "Coordinates of k are in the reciprocal axes of the conventional cell."], "caution": "Some of these results are doubtful; see the notes after them.", "values": {"electron_mass_mₑ": 0.23, "electron_masses_by_direction_mₑ": {"in the ab plane": 0.25, "along c": 0.2}, "electron_density_of_states_mass_mₑ": 0.51, "effective_density_of_conduction_states_at_300_K_per_cm3": 9.1e+18, "conduction_bottom_at": "zone-boundary point k = (0.5, 0, 0.5)", "distance_to_the_next_conduction_band_eV": 0.46, "hole_mass_mₑ": 0.11, "hole_masses_by_direction_mₑ": {"in the ab plane": 0.35, "along c": 0.044}, "hole_density_of_states_mass_mₑ": 0.16, "effective_density_of_valence_states_at_300_K_per_cm3": 1.6e+18, "valence_top_at": "zone-boundary point k = (0, 0, 1.5)", "distance_to_the_next_valence_band_eV": 1.34}, "structure": {"cell": {"a": 3.988, "c": 24.962}, "sites": [["Ca", "3a", 0, 0, 0], ["Ga", "6c", 0, 0, 0.4513], ["As", "6c", 0, 0, 0.2563]], "relaxed_in": "r²SCAN", "starting_structure": "a calculated one from the Materials Project"}, "ground_state": {"method": "r²SCAN", "program": "dft", "energy_above_hull_meV_per_atom": 0, "magnetic_order": "none"}, "notes_on_the_results": {"notes": ["The gap of these bands, 0.18 eV, is well under HSE06's with spin–orbit coupling, 0.38, so a light band's mass is probably too light.", "The remaining notes are on the crystal's structure and ground state.", "In r²SCAN, a gap as narrow as this crystal's is often half the real one, or less."], "on_the_method": {"known_error": "These bands' gap is far from HSE06's, which our tests don't cover, and a light band's mass can then be off by a factor of two or more."}}, "run_times": {"this_property": ["r²SCAN single point with band energies, 6 runs (5 atoms, 242 k-points): from 4 s (bands at 60 k-points) to 17 s (bands at 254 k-points) on 4 vCPUs, summing to 74 s.", "BoltzTraP2, band interpolation and Boltzmann transport (5 atoms, 2 bands, 695 irreducible k-points): 30 s on 4 vCPUs (Intel Xeon).", "Together these used 6.9 vCPU-minutes."]}}